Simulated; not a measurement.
{"fragment": "F2", "formula": "F2", "face": "NiAl(100)", "about": "Part of a network of reactions for the thermal atomic layer deposition of NiAl on itself. The slab was cut from the crystal at rev-vdW-DF2's lattice (a = 2.881 Å), and is 8.6 Å thick, with its lowest 57% of atoms held and Al outermost. In rev-vdW-DF2 its surface energy is 26% above that of the lowest face that was tried, (110), at chemical potentials midway between those of the film's equilibria with its two neighbouring solids. In rev-vdW-DF2's tests of this slab with Cl, CO and an adatom, a finer k-mesh than the energies' moved an energy of adsorption by up to 0.02 eV (1.4%), a wider cell (where the site was the same) by 0.007 eV (0.4%), and more held layers by 0.03 eV (1.9%), where the percentages are of those energies' mean size.", "method": "Plane-wave PAW DFT. rev-vdW-DF2 made the structures and vibrations, from starts that learned potentials proposed, and r²SCAN+rVV10, optB88-vdW and RPBE are single points on those structures. optB88-vdW is close kin to rev-vdW-DF2, so their agreement shows little, and RPBE has no dispersion, so it binds large fragments too weakly. A star marks what is adsorbed. Each fragment is alone in its cell on a clean face, where a film that grows is crowded and rough. Energies are electronic, with no zero-point energy unless they say so. The slab is Al48Ni36, with its lowest 48 atoms held, in a cell of 1.00 nm² by 22.5 Å, with a dipole correction. Its k-mesh is 2×2 shifted for structures and 3×3 shifted for energies, which are extrapolated from a Gaussian smearing of 0.2 eV. Each energy had a search for lower electronic states. rev-vdW-DF2's also tested for a magnet, and the other methods have spin only where it found one. Free molecules and solids were relaxed in rev-vdW-DF2 too, in cells and meshes of their own, and each method has one cutoff for them and the slab. Atoms count as bonded within 1.22 times the sum of their covalent radii plus 0.1 Å, and hollows of different stacking aren't told apart. Wavenumbers are with the slab held still, so by the reduced mass the stretch of a bond to one of its atoms is too low, by up to about half where that atom is much the lighter.", "search": "The learned potential PET-MAD relaxed 40 starts, which were made by docking it at random sites. Another learned potential relaxed 48 more starts. DFT relaxed 2 of the proposed structures.", "known_errors": ["Against 9 binding energies of H, O and small molecules on Ru, Rh and Ir, derived from measurements, the mean absolute error was 0.33 eV (29% of the mean size) in rev-vdW-DF2, 0.49 (43%) in r²SCAN+rVV10, 0.33 (29%) in optB88-vdW and 0.29 (25%) in RPBE. In rev-vdW-DF2, all of them were too strong. RPBE's error is mostly that of NH₃ and two alkanes, which it binds too weakly or not at all. In rev-vdW-DF2, 7 differences between them of over 0.2 eV (0.61 on average) were 25% off, and 100% had the right sign. So rev-vdW-DF2 missed our pass mark (0.2 eV and 25%, with differences under 50% off and 85% right in sign). Trends between faces are barely tested. No measured case had a halogen, a precursor or a large ligand, or was on Mo or a compound.", "A random 75 early fragments were searched again, about three times as hard and from another seed. In rev-vdW-DF2 that found a state over 0.1 eV lower (3% of a mean formation energy) in 6 of them, by at most 0.8 eV. The larger ones among them had had about 50 to 65 starts on PET-MAD, where later ones have 112."], "first_starts_that_became_something_else_on_PET-MAD": {"2 F*": 40}, "outcome": "No minimum was found in which it stays whole. In rev-vdW-DF2 the lowest of its starts relaxed to 2 F*.", "run_times": ["a search for a fragment's poses with the learned potential PET-MAD (86 atoms): 142 s on 16 vCPUs (Intel Xeon).", "relaxations with a learned potential, and not DFT (86 atoms): 3 s on one shared H100.", "rev-vdW-DF2 relaxation of a slab, 3 runs (84 to 86 atoms): 53 to 131 s each on 16 vCPUs (AMD EPYC, Intel Xeon).", "rev-vdW-DF2 single point on a slab, with a search for lower electronic states, 2 runs (84 atoms): 33 to 204 s each on 16 vCPUs (AMD EPYC, Intel Xeon).", "r²SCAN+rVV10 single point on a slab, with a search for lower electronic states (84 atoms): 131 s on 16 vCPUs (AMD EPYC).", "optB88-vdW single point on a slab, with a search for lower electronic states (84 atoms): 44 s on 16 vCPUs (AMD EPYC).", "RPBE single point on a slab, with a search for lower electronic states (84 atoms): 25 s on 16 vCPUs (AMD EPYC)."]}